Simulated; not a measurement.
{"formula": "YRuIn", "space_group": "P2_1/m", "property": "electric field gradients and quadrupole couplings", "method": {"name": "r²SCAN", "program": "dft", "known_error": "In our tests on 74 crystals, 83 quadrupole couplings of various elements lay typically 10% from the measured ones, and within 25% four times in five, though small ones can be far off."}, "notes": ["The gradients are for atoms at rest. Vzz is the tensor's principal value of largest size. A coupling is the size of eQVzz/h, for the isotope's tabulated quadrupole moment Q (Stone, IAEA, INDC(NDS)-0833, 2021). A site's number counts its element's sites in the structure's order.", "Spin–orbit coupling is left out, which can move the gradients at and beside In. In our tests it moved some heavy elements' by next to nothing, and Bi's in Bi₂Se₃ by over half."], "caution": "Some of these results are doubtful; see the notes after them.", "structure": {"cell": {"a": 7.27, "b": 4.109, "c": 12.714, "beta": 92.06}, "sites": [["Y", "2e", 0.0386, 0.25, 0.1189], ["Y", "2e", 0.1559, 0.25, 0.4157], ["Y", "2e", 0.5428, 0.25, 0.2139], ["Ru", "2e", 0.2499, 0.25, 0.9083], ["Ru", "2e", 0.7461, 0.25, 0.422], ["Ru", "2e", 0.7595, 0.25, 0.7545], ["In", "2e", 0.1235, 0.25, 0.7007], ["In", "2e", 0.5053, 0.25, 0.5907], ["In", "2e", 0.643, 0.25, 0.9594]], "relaxed_in": "r²SCAN", "starting_structure": "a calculated one from the Alexandria database"}, "values": {"sites": {"Y1": {"Vzz_1e21_V_per_m2": 3.03, "asymmetry": 0.52}, "Y2": {"Vzz_1e21_V_per_m2": 2.09, "asymmetry": 0.33}, "Y3": {"Vzz_1e21_V_per_m2": 3.28, "asymmetry": 0.1}, "Ru1": {"Vzz_1e21_V_per_m2": -5.64, "asymmetry": 0.46, "isotope": "101Ru", "quadrupole_coupling_size_MHz": 62.7, "highest_NQR_line_MHz": 18.1}, "Ru2": {"Vzz_1e21_V_per_m2": -5.51, "asymmetry": 0.88, "isotope": "101Ru", "quadrupole_coupling_size_MHz": 61.3, "highest_NQR_line_MHz": 16.5}, "Ru3": {"Vzz_1e21_V_per_m2": 6.31, "asymmetry": 0.58, "isotope": "101Ru", "quadrupole_coupling_size_MHz": 70.2, "highest_NQR_line_MHz": 19.9}, "In1": {"Vzz_1e21_V_per_m2": -5.8, "asymmetry": 0.03, "Vzz_axis": "at 64° to its shortest bond (to Ru)", "isotope": "115In", "quadrupole_coupling_size_MHz": 108, "highest_NQR_line_MHz": 18.0}, "In2": {"Vzz_1e21_V_per_m2": -7.66, "asymmetry": 0.02, "Vzz_axis": "at 28° to its shortest bond (to Ru)", "isotope": "115In", "quadrupole_coupling_size_MHz": 143, "highest_NQR_line_MHz": 23.8}, "In3": {"Vzz_1e21_V_per_m2": -8.41, "asymmetry": 0.3, "Vzz_axis": "at 49° to its shortest bond (to Ru)", "isotope": "115In", "quadrupole_coupling_size_MHz": 157, "highest_NQR_line_MHz": 26.0}}}, "ground_state": {"method": "r²SCAN", "program": "dft", "energy_above_hull_meV_per_atom": 61, "magnetic_order": "none"}, "notes_on_the_results": {"notes": ["By Löwdin's projections, In1's p orbital along the axis of Vzz holds 0.80 electrons, and the two across it 0.72 each on average; In2's p orbital along the axis of Vzz holds 0.79 electrons, and the two across it 0.70 each on average; In3's p orbital along the axis of Vzz holds 0.80 electrons, and the two across it 0.71 each on average. These counts move charge from anions to cations, so they compare only between sites with like neighbours, and to about 0.03 electron. In our tests an imbalance of under 0.2 electron followed the gradient poorly.", "At Y1, Y2, Y3, Ru1, Ru2 and Ru3, a coarser mesh of k-points may change the gradient by up to a quarter, or by 0.04 × 10²¹ V/m² where it is small.", "Where the asymmetry is near 1, Vzz's sign and axis say little."]}, "run_times": {"this_property": ["r²SCAN single point with electric field gradients, 2 runs (18 atoms): 40 s (240 k-points) and 62 s (504 k-points) on 16 vCPUs (Intel Xeon).", "r²SCAN single point (18 atoms, 240 k-points): 38 s on 16 vCPUs (Intel Xeon).", "Together these used 37 vCPU-minutes."]}}